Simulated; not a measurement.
{"formula": "Ti2NiP5", "space_group": "Pnma", "property": "surface energy and work function", "of": {"face": "(1 0 0)", "termination": "P, with P at 1.19 Å beneath it as cut"}, "method": {"name": "r²SCAN on a slab", "program": "dft", "known_error": "In our r²SCAN tests, work functions were 0.2 eV too low on average and up to 0.7 (37 faces of 16 crystals), and five elements' mean surface energies within 21% of measurement; compounds' are untested."}, "notes": ["The slab has no spin, so any moment that Ni would take up at the face is left out.", "The surface stress is rough: in our test on one face of a metal, it went from 0.8 to 1.9 N/m with the mesh and the thickness.", "The cut isn't flat, but goes round some atoms.", "The cut breaks 24.2 Ti–P (2.52 to 2.72 Å), 9.7 P–P (2.55 Å) and 4.8 Ti–Ni (2.88 Å) bonds per nm², for the two new faces together.", "The slab is bare and stoichiometric. A learned potential (PET-OMat) chose its cut and starting positions, from which r²SCAN relaxed it. A reconstruction may have been missed, and no other thickness was tried."], "caution": "Some of these results are doubtful; see the notes after them.", "structure": {"cell": {"a": 11.128, "b": 3.323, "c": 12.413}, "sites": [["Ti", "4c", 0.0964, 0.25, 0.234], ["Ti", "4c", 0.344, 0.25, 0.401], ["Ni", "4c", 0.3451, 0.25, 0.1709], ["P", "4c", 0.0666, 0.25, 0.0353], ["P", "4c", 0.0736, 0.25, 0.769], ["P", "4c", 0.2829, 0.25, 0.6131], ["P", "4c", 0.3241, 0.25, 0.8742], ["P", "4c", 0.4375, 0.25, 0.018]], "relaxed_in": "r²SCAN", "starting_structure": "a calculated one from the Materials Project", "slab": {"atoms": 32, "thickness_A": 11.1, "surface_cell": {"a": 3.32, "b": 12.41, "gamma": 90.0}}}, "values": {"surface_energy_J_per_m2": 1.43, "work_function_eV": 4.8, "tensile_surface_stress_averaged_over_directions_N_per_m": 1.0, "outer_atoms_move_out_from_slab_middle_A": {"P": -0.27}}, "ground_state": {"method": "r²SCAN", "program": "dft", "energy_above_hull_meV_per_atom": 0, "magnetic_order": "none"}, "notes_on_the_results": {"notes": ["Relaxing forms new P–P bonds of 2.24 Å in place of severed ones.", "It moves P atoms by up to 1.8 Å, so the values are of a face that has rearranged, and may no longer end as it was cut.", "Another cut of this face gives 1.36 J/m²."]}, "run_times": {"this_property": ["The learned potential PET-OMat, first guess at the structure, which DFT may not use (32 atoms): 8 s on 4 vCPUs (Intel Xeon).", "The learned potential PET-OMat, screening and relaxations of candidate slabs, 5 runs: from 56 s (at most 112 atoms, 1 face) to 6.1 min (at most 112 atoms, 7 faces) on 16 vCPUs (AMD EPYC), summing to 15 min.", "r²SCAN relaxation in a fixed cell, 4 runs (cell with vacuum): from 44 s (32 atoms, 33 k-points, 6 steps) to 2.3 min (64 atoms, 33 k-points, 6 steps) on 16 vCPUs (Intel Xeon), summing to 4.9 min.", "r²SCAN single point, 7 runs: from 32 s (32 atoms, 510 k-points) to 1.9 min (64 atoms, 68 k-points, cell with vacuum) on 16 vCPUs, summing to 6.4 min.", "Together these used 7.0 vCPU-hours.", "These runs were for 4 cuts of its faces together."]}}